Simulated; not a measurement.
{"formula": "Cu2In2SeS3", "space_group": "C2", "property": "point defect", "of": {"defect": "S vacancy", "site": ["S", "4c", 0.25, 0.7368, 0.7243]}, "method": {"name": "HSE06 supercell at one k-point, with the atoms held where r²SCAN left them after a search in PBEsol, and corrected for its size", "program": "VASP 6.6.1, with our DFT code for the band gap and the permittivities, and pydefect 0.10.1 for the correction", "known_error": "Seven anion vacancies' levels were 0.5 eV from measured ones on average."}, "notes": ["VASP then ran HSE06 on one of the defect's structures and on the perfect cell, with the atoms held. Those are the states that were stable in r²SCAN or might become so, and the hybrid hasn't tested any other charge. The valence-band top is the perfect cell's highest level, moved by r²SCAN's step from its k-point to the true top, and the gap of 1.1 eV is HSE06's by our DFT code.", "The remaining notes are on the crystal's structure and ground state.", "r²SCAN puts Cu's and Ag's filled d levels too high, so such a compound's gap is typically 0.6 to 1.1 eV too narrow, and can close."], "caution": "Some of these results are doubtful; see the notes after them.", "structure": {"cell": {"a": 12.565, "b": 5.593, "c": 5.586, "beta": 116.28}, "sites": [["Cu", "4c", 0.1324, 0, 0.3984], ["In", "4c", 0.1263, 0.4805, 0.8717], ["Se", "2a", 0, 0.7727, 0], ["S", "2b", 0, 0.2086, 0.5], ["S", "4c", 0.25, 0.7368, 0.7243]], "relaxed_in": "r²SCAN", "starting_structure": "a calculated one from the Open Quantum Materials Database"}, "values": {"host_band_gap_eV": 1.09, "stable_charges": [0], "transition_levels": []}, "ground_state": {"method": "r²SCAN", "program": "our DFT code", "energy_above_hull_meV_per_atom": 3, "magnetic_order": "none"}, "notes_on_the_results": {"notes": ["Charges from +2 to −2 were calculated, in a supercell of 48 atoms whose images lie 10.5 Å apart. There, at one mean-value k-point, away from Γ, VASP relaxed 13 defect structures with PBEsol, and then, with r²SCAN, the best at each charge that the defect held. A relaxation stops, often at its first step in the second functional, once it is predicted to gain under 4 meV more in the first or 8 meV in the second, and that gain is counted. One that runs out of steps may have up to 50 meV left. The size correction (after Kumagai and Oba) uses a static permittivity of 11.1 to 11.9 by axis, from our DFT code's perturbation theory with r²SCAN. That functional gives this crystal a direct gap of only 0.29 eV, so the permittivity is a rough one, from a coarse k-mesh that avoids the points of high symmetry. Of two sites it is on the one that is lowest at a charge of +2, by 0.07 eV in PBEsol. Its other charges were started only there, and on another site its levels may differ.", "The defect is neutral at every Fermi level, with no level found in the gap. No positive state was found to be stable in the gap. No negative state was found to be stable in the gap.", "Counting from the valence-band top, the study from r²SCAN's energies, in the same gap, has no level in the gap.", "At a charge of 0, its 2 nearest Cu (at first 2.30 Å away) move about 0.6 Å outwards, and its 2 nearest In (at first 2.50 Å away) move about 0.45 Å inwards."]}, "run_times": {"this_property": ["Our DFT code, r²SCAN single point (8 atoms, 48 k-points): 8 s on 4 vCPUs (AMD EPYC).", "Our DFT code, HSE06 single point (8 atoms, 100 k-points): 77 s on 16 vCPUs (AMD EPYC).", "Our DFT code, r²SCAN single point with band energies (8 atoms, 135 k-points, bands at 4 k-points): 17 s on 4 vCPUs (AMD EPYC).", "Our DFT code, r²SCAN DFPT permittivity and Born charges with their ground state (8 atoms, 48 k-points): 1.9 min on 16 vCPUs (AMD EPYC).", "Our DFT code, r²SCAN DFPT Γ-point phonons with their ground state (8 atoms, 48 k-points): 12 min on 16 vCPUs (AMD EPYC).", "pydefect, finite-size charge corrections, 12 runs: 2 s each on 4 vCPUs (Intel Xeon), summing to 24 s.", "Its runs, timed or not, include those on the perfect crystal, and the semilocal search for the defect's structures."]}}